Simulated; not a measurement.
{"defect": "S in place of O", "place": "4.1 Å into the amorphous SiO₂ from interface 2, monolayer MoS₂ over amorphous SiO₂", "stack": "amorphous SiO₂ on monolayer MoS₂", "series": ["S on the O site of amorphous SiO₂ in a stack of amorphous SiO₂ on monolayer MoS₂, by its depth at interface 2, monolayer MoS₂ over amorphous SiO₂"], "model": "The clean cell has 183 atoms and is 12.7 × 11.0 Å in the plane. It repeats 6 Å of monolayer MoS₂ and 16 Å of amorphous SiO₂, with no vacuum. The periodic stack alternates unstrained monolayer MoS₂ with amorphous SiO₂, whose outermost O atoms are 14 Å apart, across van der Waals gaps. The oxide's faces have 2.9 hydroxyl groups per nm². The oxide was melted and quenched alone, between flat walls, on the learned potential NEP89, and then annealed on the learned potential PET-MAD, while a restraint kept the film from polarising along the normal. This one was chosen from 8 that r²SCAN+rVV10 relaxed, by their energies, gaps, built-in fields and odd coordinations. r²SCAN+rVV10 aged it by keeping whichever of 84 local disturbances lowered it, and relaxed its atoms and its period. It is one model of many possible local structures.", "method": "Plane-wave PAW DFT in our DFT code, with waves that fade out about a cutoff of 510 eV and end at 561, the one k-point (¼, ¼, ¼) and 0.01 eV of Gaussian smearing. The meta-GGA r²SCAN and the screened hybrid HSE06 each relaxed all the atoms, at a fixed lattice. In this stack r²SCAN has rVV10 and HSE06 has D3(BJ), and the others have no dispersion. In the model that corrects for periodic images, the sheet has its bulk crystal's permittivities over one layer's spacing, and a further 0.6 Å of vacuum, with smoothed edges, parts it from the insulator on each side. That width was fitted to the far atoms' potentials in 58 charged states of such stacks with glasses, and in five with h-BN. The learned potential PET-MAD, which knows no charge, relaxed 44 starts near this site and proposed 11 forms. Rough neutral single points, and then the relaxed states' orbitals, suggested which charges could be stable with the Fermi level between about -1.6 and 3.7 eV on HSE06's scale below. No charge past ±4 was tried, nor past ±2 in a cell that differs from the clean one only by an O atom or an added H. r²SCAN relaxed the likeliest forms, and some that were built by rule, with the charge +2, +1 or 0. In each charge that it held, it also relaxed any new form among the lowest two that another learned potential found from those forms and 32 or more distortions. That search had two rounds, whose starts and forms are counted together, repeats included. The second had more and other distortions, and handed up to twice as many forms to r²SCAN. HSE06 relaxed the lowest of them and further starts, with the charge 0. Each charge's lowest state was then solved again, in every functional, with a free spin and a search for lower electronic states. A charge counts only if it stays at the defect. Its periodic images are removed by this study's own solution of Komsa and Pasquarello's model, with a Gaussian charge and a fitted dipole between layers of calculated permittivity, lined up at the far atoms. As a check, HSE06 relaxed each state again in a cell of twice the area, without that search. A layer's band edges are calculated apart, in the same functional on a k-mesh, and lined up by the potential at its inner atoms. They are the bulk material's, and lack a thin layer's confinement, though a monolayer's are those of the lone sheet. A crystal's have r²SCAN's shift from spin–orbit coupling, which nothing else has, and a glass's lie in the tails of its bands. No energy has vibrations or temperature.", "known_errors": "Against 10 measured levels of dangling bonds at Si and SiC under SiO₂, HSE06 was 0.58 eV off on average (28% of the gap). That failed our check, as it did no better between like cases than predicting no change. On Si its +1/0 levels were on average 0.31 eV too low (28%), and its 0/−1 levels 0.13 eV too high (12%). On SiC those of a C adatom over a second-layer C, which may not be the measured centre, were 2.01 eV too high (62%). Against 46 measured levels of main-group defects in bulk crystals, placed in the middle of such stacks' channels, HSE06 gave a value for 43, and was 0.13 eV off on average (7% of the gap). That missed our marks, but beat predicting no change between like cases. Against 24 measured levels of transition metals placed likewise, HSE06 was 0.18 eV off on average (13% of the gap). That passed our check. Against 9 measured levels in insulators, which are less surely assigned, HSE06 gave a value for 7, and was 0.54 eV off on average (8% of the insulator's calculated gap), mostly too low. That missed our marks, but beat predicting no change between like cases. Against 36 measured valence offsets at insulators, HSE06 was 0.73 eV off on average (36% of their size), mostly too low. That missed our marks, but beat predicting no change between like cases. HSE06's isotropic hyperfine couplings were a median of 22% from 9 measured ones. That missed our marks, but beat predicting no change between like cases. This stack's HSE06 barrier for holes from MoS₂ into amorphous SiO₂, as a mean over its interfaces, is 1.17 eV (30%) under one laboratory's measurement. A 4×4 k-mesh moved r²SCAN's formation energies of seven defects by up to 0.03 eV (about 1%) in a stack on Si that is 12 Å wide, and a Si vacancy's by 0.18 eV (about 5%) in one of 11 Å. The search for forms had one round unless the method says two, and it can miss a lower one, above all in a glass. After one round, a harder search put some charge over 0.1 eV lower in r²SCAN in 18 of 70 random defects, by 0.55 eV on average (19% of those formation energies) and up to 1.3. After two, a third round did so in 8 of 50 others, by 0.47 eV on average (23% of those formation energies) and up to 1.0. A state with fewer than two unpaired electrons had our DFT code's light search for lower electronic states, and its standard one lowered none of 180 such states. In 139 defects, VASP's r²SCAN levels on the same structures differed by 0.02 eV on average (0.8% of the first layer's HSE06 gap).", "notes": ["Other charges were tried only in r²SCAN, which gave none that HSE06 took up. This cell can't show a shallow level.", "The defect may have further levels in its own layer's wider gap, since a charge whose orbital lies in the bands of monolayer MoS₂ can't be kept on it here."], "conventions": "Edges, levels and orbitals count from each functional's own valence edge of monolayer MoS₂, where that layer comes nearest to the defect. A formation energy has the Fermi level there, and exchanges atoms with orthorhombic S₈ and O₂ molecules. A solid element has its r²SCAN structure, a dense k-mesh, and no spin unless it's Cr, Mn, Fe, Co or Ni. Atoms keep their numbers in the clean stack. The near atoms' places count from the defect's centre, with z across the layers. Each is at its periodic image nearest that, so a bond may cross the cell's edge. An IAO charge is an atom's charge in our DFT code's intrinsic atomic orbitals.", "the_site_in_the_clean_stack_in_HSE06": {"atoms": [{"atom": "O162", "bonds_angstrom": ["Si 1.620", "Si 1.629"], "bond_angles_degrees": [146.6], "iao_charge": -0.93}]}, "band_edges_eV": {"HSE06": {"monolayer MoS₂": {"valence": 0.0, "conduction": 2.12}, "amorphous SiO₂": {"valence": -2.75, "conduction": 4.72}}, "HISS": {"monolayer MoS₂": {"valence": 0.0, "conduction": 2.14}, "amorphous SiO₂": {"valence": -3.38, "conduction": 5.16}}, "TASK": {"monolayer MoS₂": {"valence": 0.0, "conduction": 1.76}, "amorphous SiO₂": {"valence": -2.37, "conduction": 6.12}}, "r²SCAN": {"monolayer MoS₂": {"valence": 0.0, "conduction": 1.73}, "amorphous SiO₂": {"valence": -2.12, "conduction": 4.12}}}, "lowest held charges as the Fermi level rises through the gap of monolayer MoS₂": {"HSE06": ["0"], "HISS": ["0"], "TASK": ["0"], "r²SCAN": ["0"]}, "charge_states": [{"charge": "0", "formation_energy_eV": {"HSE06": 3.21, "HISS": 3.48, "r²SCAN": 3.34}, "in_HSE06": {"net_spin_moment_mu_B": 0, "atoms": [{"atom": "S184", "bonds_angstrom": {"Si58": 2.121, "Si70": 2.134}, "bond_angles_degrees": [110.9], "iao_charge": -0.48}], "new_bonds_angstrom": {"Si58–S184": 2.12, "Si70–S184": 2.13}, "largest_move_of_a_host_atom_angstrom": {"within 5 Å": 1.39, "beyond": 0.48}, "localised_orbitals": [{"eV": -2.31, "spin": "both", "filling": 1.0, "share_on_the_near_atoms": 0.58, "largest_shares": {"S184": 0.35, "O133": 0.09}}, {"eV": -1.38, "spin": "both", "filling": 1.0, "share_on_the_near_atoms": 0.75, "largest_shares": {"S184": 0.58}}], "included_correction_for_periodic_images_eV": 0.0, "near_atoms_angstrom": {"S184": [0.0, 0.0, 0.0], "Si58": [-1.76, 1.04, 0.58], "Si70": [1.43, -0.02, 1.59], "O131": [-2.54, 1.06, -0.82], "O123": [1.78, -1.59, 1.8], "O133": [0.83, 0.69, 2.9], "O139": [-1.48, 2.6, 0.97], "O96": [2.8, 0.77, 1.24], "O105": [-2.74, 0.28, 1.63], "H182": [0.1, 0.31, 3.39], "O170": [-0.2, 1.3, -3.22], "O153": [2.29, -2.59, -0.62], "O107": [1.47, 2.72, -1.76], "O103": [3.45, 0.65, -1.28], "Si86": [2.12, -2.92, 0.97], "Si61": [0.06, 2.75, -2.54], "O174": [-1.08, 3.24, -1.55]}}, "change of HSE06's formation energy in a cell of twice the area, eV": -0.04}], "to_add_to_HSE06's_formation_energies_eV": {"with S from monolayer MoS₂ that is in equilibrium with the element Mo": 1.45, "with O from amorphous SiO₂ that is in equilibrium with the element Si": -4.3}, "charges_tried_and_not_held": {"r²SCAN": {"+2": "a hole lay in the stack's own filled states, wholly or in part", "+1": "a hole lay in the stack's own filled states, wholly or in part"}}, "agreement_of_the_functionals": {"formation_energies_of_one_sign": "1 of 1"}, "run_times": ["r²SCAN relaxation in our DFT code (183 atoms): 63 s on 16 vCPUs (AMD EPYC).", "search of the defect's forms with the learned potential PET-MAD, 2 runs (183 atoms): 162 to 291 s each on 16 vCPUs (AMD EPYC).", "r²SCAN single point with a search for lower states in our DFT code (183 atoms): 199 s on 16 vCPUs (AMD EPYC).", "r²SCAN rough single points on the proposed forms in our DFT code, 4 runs (183 atoms): 24 to 96 s each on 16 vCPUs (AMD EPYC 9755).", "r²SCAN relaxation in our DFT code, 12 runs (183 atoms): 13 to 28 s each on one H100.", "relaxations with a learned potential, and not DFT, 2 runs (183 atoms): 8 to 17 s each on one shared H100.", "r²SCAN single point with a search for lower states in our DFT code (183 atoms): 18 s on one H100.", "HSE06 relaxation in our DFT code (183 atoms): 453 s on 16 vCPUs (AMD EPYC).", "HSE06 single point with a search for lower states in our DFT code (183 atoms): 909 s on 16 vCPUs (AMD EPYC).", "HSE06 relaxation in our DFT code, 2 runs (183 to 366 atoms): 15 to 38 s each on one H100.", "HSE06 single point with a search for lower states in our DFT code (183 atoms): 35 s on one H100.", "HISS single point with a search for lower states in our DFT code (183 atoms): 56 s on one H100.", "HISS single point with a search for lower states in our DFT code (183 atoms): 1,029 s on 16 vCPUs (AMD EPYC).", "TASK single point with a search for lower states in our DFT code (183 atoms): 18 s on one H100.", "TASK single point with a search for lower states in our DFT code (183 atoms): 193 s on 16 vCPUs (AMD EPYC).", "HSE06 relaxation in our DFT code (366 atoms): 61 s on one H200."]}